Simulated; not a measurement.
{"formula": "Ti(CO3)2", "space_group": "P2_1/c", "property": "dielectric response", "method": {"name": "r²SCAN perturbation theory, at 0 K", "program": "dft", "known_error": "In our tests against measurements, in r²SCAN, electronic permittivities under 5, in transition metals' compounds, were typically 10% off (4 crystals), and static ones under 20 were 4% off (85, mostly measured at room temperature)."}, "notes": ["The indices and the reflectance, at normal incidence, hold well below the gap and above the vibrations, and the polarisability is by Clausius and Mossotti's relation. A single permittivity is a mean over directions, and the single index and the reflectance follow from the mean electronic permittivity. The principal indices are listed lowest first, and the birefringence is their spread.", "Tensors have x along a and y in the plane of a and b, and a Born tensor is that of the atom at its site's listed position, with a row for each direction of the field. An element's sites are numbered in the structure's order.", "The listed frequencies are harmonic, at Γ and transverse, with each degenerate set given once. Stability away from Γ wasn't calculated.", "The remaining notes are on the crystal's structure and ground state.", "The gap in r²SCAN is typically 20 to 30% too narrow, by our tests."], "values": {"static_permittivity": 17.6, "electronic_permittivity": 3.98, "ionic_permittivity": 13.6, "refractive_index": 1.99, "principal_refractive_indices": [1.773, 2.093, 2.098], "birefringence": 0.324, "reflectance_below_the_gap": 0.11, "electronic_polarisability_Å3_per_formula_unit": 12.4, "static_permittivity_tensor": [[20.3, 0, 0.5], [0, 19.9, 0], [0.5, 0, 12.5]], "electronic_permittivity_tensor": [[4.37, 0, 0.12], [0, 4.4, 0], [0.12, 0, 3.16]], "born_charges_e": [{"site": "Ti", "mean": 6.44, "tensor": [[6.8, -1.06, 0.46], [1.64, 6.83, 0.92], [-0.2, 0.57, 5.69]]}, {"site": "C", "mean": 3.43, "tensor": [[4.66, 0.65, 0.14], [-0.84, 4.51, -0.89], [0.62, -2.2, 1.12]]}, {"site": "O1", "mean": -2.17, "tensor": [[-3.23, -1.4, 0.83], [-1.49, -2.22, 0.69], [0.94, 0.9, -1.06]]}, {"site": "O2", "mean": -2.36, "tensor": [[-1.34, -0.44, -0.42], [-1.03, -3.88, -1.79], [-0.61, -2.09, -1.86]]}, {"site": "O3", "mean": -2.12, "tensor": [[-3.5, -1.09, -0.78], [-1.16, -1.83, -0.6], [-0.85, -0.85, -1.04]]}], "infrared_active_frequencies_cm-1": [66, 122, 159, 168, 188, 220, 230, 245, 262, 292, 296, 334, 340, 453, 464, 678, 682, 720, 734, 790, 814, 1179, 1181, 1326, 1336, 1431, 1434], "permittivity_that_each_adds": [0.02, 0.17, 0.6, 0.08, 0.44, 0.26, 1.06, 0.02, 3.65, 1.25, 0.78, 1.34, 2.43, 0.01, 0.13, 0.06, 0.04, 0.03, 0.07, 0.07, 0.0, 0.0, 0.01, 0.45, 0.15, 0.43, 0.05], "other_optical_frequencies_cm-1": [33, 134, 169, 194, 222, 247, 268, 271, 336, 337, 376, 425, 689, 689, 727, 737, 789, 820, 1173, 1197, 1335, 1420, 1437, 1597], "highest_polar_longitudinal_frequency_cm-1": 1656}, "structure": {"cell": {"a": 4.716, "b": 8.043, "c": 6.383, "beta": 120.23}, "sites": [["Ti", "2a", 0, 0, 0], ["C", "4e", 0.3687, 0.1926, 0.7989], ["O", "4e", 0.2077, 0.0734, 0.8235], ["O", "4e", 0.2385, 0.1622, 0.2451], ["O", "4e", 0.3503, 0.6704, 0.6759]], "relaxed_in": "r²SCAN", "starting_structure": "a calculated one from the Open Quantum Materials Database"}, "ground_state": {"method": "r²SCAN", "program": "dft", "energy_above_hull_meV_per_atom": 47, "magnetic_order": "none"}, "notes_on_the_results": {"notes": ["Of the 13.6 that the ions add to the mean permittivity, 3.65 comes from the vibration at 262 cm⁻¹ (kinetic energy 61% Ti and 38% O), 2.43 from that at 340 cm⁻¹ (64% O and 31% Ti) and 1.34 from that at 334 cm⁻¹ (73% O and 24% Ti). The lowest vibration that adds 0.1 or more is at 122 cm⁻¹ (57% O, 29% Ti and 14% C), and adds 0.17. The polar vibrations' mean frequency, weighted by what each adds and taken over inverse squares, is 269 cm⁻¹.", "The lowest optical vibration's kinetic energy is 81% O and 19% C, and the highest one's 67% C and 33% O.", "The structure's symmetry forbids piezoelectricity."]}, "run_times": {"this_property": ["r²SCAN DFPT Γ-point phonons, permittivity and Born charges with their ground state (18 atoms, 90 k-points, further k-points of its own for the field's response): 64 s on 16 vCPUs (AMD EPYC)."]}}